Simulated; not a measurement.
{"formula": "CeRuIn2", "space_group": "Cmcm", "property": "relaxed structure and formation energy", "method": {"name": "r²SCAN", "program": "dft", "known_error": "On alloys and other crystals with few anions or none in our tests, it missed measured formation enthalpies by 0.05 eV per atom and volumes by 1.5% on average. Its competing phases and elements may have used any of our builds. Put on one zero, their energies agreed within 0.13 meV per atom in nine of ten, but about one magnetic run in fifty ended in another state."}, "notes": ["A learned potential took the relaxation's first steps, and DFT finished it. No distortion of lower symmetry was looked for, except any that an order of spins or orbitals brings, so the crystal may be unstable against one.", "The hull is built from a list of measured and predicted phases of these elements, in the same method. Most of those were relaxed by a learned potential and then loosely by DFT, which in a few left the potential's cell as it was.", "In our tests the cohesive energies of 22 transition metals missed by 0.4 eV per atom on average, and a compound carries its elements' errors in proportion.", "The states at the Fermi level are averaged over about 0.1 eV.", "The formation energy is relative to fcc Ce, hcp Ru and tetragonal In.", "Our list of phases has no other structure of this formula, so none was compared.", "r²SCAN leaves the 4f electron of trivalent Ce at the Fermi level, which can make an insulator a metal. A partly filled 4f shell has several states in r²SCAN, and a calculation can end in one that is up to 0.1 eV per atom above the lowest."], "values": {"formation_energy_eV_per_atom": -0.578, "energy_above_hull_meV_per_atom": 0, "cohesive_energy_eV_per_atom": 4.34, "band_gap_eV": 0.0, "states_at_fermi_level_per_eV_per_atom": 0.54, "unenhanced_sommerfeld_coefficient_mJ_per_K2_per_mol_of_atoms": 1.26, "density_g_per_cm3": 8.7, "volume_Å3_per_atom": 22.46, "magnetic_order": "none", "dimensions_of_bonding": 3, "is_polar": false, "nearest_neighbours_Å": {"Ce–Ru": 2.2, "Ru–In": 2.87}, "neighbours": {"Ce": "1 Ru at 2.20 Å and 10 In (2 at 3.29, 4 at 3.41 and 4 at 3.50 Å)", "Ru": "1 Ce at 2.20 Å and 6 In (4 at 2.87 and 2 at 2.89 Å)", "In": "3 Ru (2 at 2.87 and 1 at 2.89 Å), 4 In (1 at 3.01, 1 at 3.15 and 2 at 3.18 Å) and 5 Ce (1 at 3.29, 2 at 3.41 and 2 at 3.50 Å)"}, "shortest_distances_of_other_pairs_Å": {"Ce–Ce": 3.99}, "lowest_mixture_of_other_formulas": [{"formula": "Ce2Ru2In3", "space_group": "Pnma", "share_of_atoms": 0.75, "formation_energy_eV_per_atom": -0.587, "structure_is_from": "the Materials Project"}, {"formula": "CeRuIn5", "space_group": "P4/mmm", "share_of_atoms": 0.25, "formation_energy_eV_per_atom": -0.424, "structure_is_from": "Alexandria"}], "energy_above_that_mixture_meV_per_atom": -32}, "structure": {"cell": {"a": 4.779, "b": 9.811, "c": 7.664}, "sites": [["Ce", "4c", 0, 0.0564, 0.25], ["Ru", "4c", 0, 0.8326, 0.25], ["In", "8f", 0, 0.3508, 0.0447]], "relaxed_in": "r²SCAN", "before_relaxation": {"source": "a calculated one from the Alexandria database", "space_group": "Cmcm", "cell": {"a": 4.789, "b": 9.939, "c": 7.639}, "sites": [["Ce", "4c", 0, 0.0597, 0.25], ["Ru", "4c", 0, 0.83, 0.25], ["In", "8f", 0, 0.3523, 0.0446]]}}, "notes_on_the_results": {"notes": ["The relaxed crystal is itself among the listed phases, one from Alexandria.", "No lower state came from starting with parallel or opposed spins."]}, "run_times": {"relaxation_and_ground_state": ["The learned potential PET-MAD, first guess at the structure, which DFT may not use (8 atoms): 16 s on 4 vCPUs (AMD EPYC).", "r²SCAN single point, 7 runs (8 atoms): from 13 s (192 k-points, light settings) to 43 s (192 k-points, spin-polarised, light settings) on 4 vCPUs (Intel Xeon), summing to 3.2 min.", "r²SCAN single point, 4 runs (16 atoms, 96 k-points, spin-polarised, light settings): 9 to 26 s each on 16 vCPUs, summing to 67 s.", "r²SCAN relaxation (8 atoms, 240 k-points, 6 steps): 15 s on 16 vCPUs (Intel Xeon).", "r²SCAN single point with band energies (8 atoms, 240 k-points, bands at 244 k-points): 13 s on 16 vCPUs (Intel Xeon).", "Together these used 39 vCPU-minutes."]}}